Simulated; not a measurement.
{"what": "The passage of one Hf atom through monolayer 1H-WS₂ with no defect.", "series": ["Metals through monolayer 1H-WS₂ with no defect (the metal changes)", "Hf through openings in monolayer 1H-WS₂ (the opening changes)", "Hf through sheets with no defect (the sheet changes)"], "method": "Plane-wave PAW DFT in our DFT code, with a smooth cutoff about 330 eV, Gaussian smearing of 0.01 eV, a dipole correction and a search for lower electronic states at each minimum and top. Structures, and every value that names no other method, are from r²SCAN+rVV10 on Γ alone, at its own lattice constant. The values of HSE06+rVV10, rev-vdW-DF2, RPBE are single points at those structures, and not their own minima or saddles. HSE06's rVV10 has our DFT code's own fitted damping. RPBE has no dispersion. Each value under energies includes the change that r²SCAN+rVV10 gave on a Γ-centred 3×3 k-mesh. The periodic cell is neutral, with one guest, and the sheet free-standing, with no substrate, metal film or field. Energies are static, with no zero-point or thermal terms, and with collinear spin and no spin–orbit coupling.", "search": "The learned potential PET-MAD-S 1.6 proposed the structures: it dropped the atom on up to ten spots of each face (or of one, where they're alike) and put it at 16 random places in the sheet, all within 2.4 Å of the cell's middle, and relaxed 11 ways through, of which 1 had its minima relaxed in DFT. The minima and tops given here were then relaxed in r²SCAN+rVV10, with every atom free and the cell fixed, the tops by a climbing elastic band. The atom was also dropped on any of the usual sites that those lacked in r²SCAN+rVV10 itself. The path is the lowest over all those hops, which may be joined through copies by symmetry. Hops that looked far lower than the highest weren't climbed. No path was tried on which the atom stays behind in place of one of the sheet's, so a lower route may exist. The landings and the path were chosen on the coarser k-mesh. In choosing the deepest minimum, one more within 0.15 eV of the lowest was also compared on the finer one.", "lab_check": "The barriers are unchecked, as we found no measured one for a metal's passage through a known opening. Against related measurements, mostly on supported sheets or bulk crystals, r²SCAN+rVV10 missed two of our marks. Taking a top under the free atom's energy plus 0.3 eV as passable, it gave 4 of 5 reported outcomes (3 of them inferred with DFT's help), but not the only one that was blocked, Au at bilayer silica. For K on graphene it gave a binding 46% (0.46 eV) stronger, and a height just over 7% lower, than those on graphite, against marks of 25% and 7%. It met our marks on 6 bond lengths in graphene's holes (1.2% off on average; 4 are EXAFS fits of N-doped carbon powders) and on adatoms' sites and magnetism (5 of 6 right, but not Co's site).", "known_errors": "The search can miss a lower path or minimum. A second one, with other random starts and twice the effort, moved 5 of 58 random cases' barriers by over 0.1 eV: one down by 0.4 eV (53%), and four up by 8 to 14%. Another learned potential led DFT to a barrier over 0.1 eV lower in 2 of 27 (by 4 to 5%), and to such a deeper minimum in 1 of 28 (by 7% of its binding). Cells about twice as large moved 10 barriers by 0.05 eV on average (1.5% of their mean, but 45% of the smallest), and their binding energies by up to 7%, though the cases that depend most on the k-mesh weren't among them. In 4 cases VASP, on the same structures, differed by up to 0.02 eV in the barrier (at most 8%) and up to 0.13 eV in the binding energy (29% of that one).", "definitions": "A minimum counts if the guest has pulled none of the sheet's atoms from its place, or else only where no other was found. A landing is the lowest such one that an atom dropped from that side relaxed into, which can lie within the sheet, or at which the proposed paths stopped at over 2.1 Å from the middle on that side, if the way from there has the same top. A barrier is the path's top over that landing, so it leaves out the energy to get away again afterwards. The binding energy is the free atom's and the empty sheet's, less that of the deepest minimum that counts, which needn't lie on the path. A height is over the sheet's middle plane, as that lies about the atom. The solid metal is hcp Hf.", "empty_sheet": {"cell": "W27S54", "unstrained_lattice_constant_A": 3.17, "faces_are_alike": true, "widest_straight_channel_radius_to_the_nuclei_A": 1.83, "cell_moment_muB": {"r²SCAN+rVV10": 0.0, "HSE06+rVV10": 0.0, "rev-vdW-DF2": 0.0, "RPBE": 0.0}, "highest_filled_and_lowest_empty_level_from_the_upper_vacuum_eV": {"r²SCAN+rVV10": [-5.95, -3.98], "HSE06+rVV10": [-6.19, -3.83]}}, "free_atom_moment_muB": {"r²SCAN+rVV10": 2.0, "HSE06+rVV10": 2.0, "rev-vdW-DF2": 2.0, "RPBE": 2.0}, "outcome": "A trap lies on the path, out of which the atom has to climb about 4.7 eV in r²SCAN+rVV10, more than the barrier from above. In r²SCAN+rVV10 the cell's moment is 4 μB at the upper landing and 0 at the top, so the barrier assumes that the spin changes freely on the way.", "energies": {"barrier_from_above_eV": {"r²SCAN+rVV10": 3.27, "HSE06+rVV10": 3.09, "rev-vdW-DF2": 3.25, "RPBE": 3.57}, "binding_energy_eV": {"r²SCAN+rVV10": 2.17, "HSE06+rVV10": 1.99, "rev-vdW-DF2": 2.02, "RPBE": 1.33}, "top_over_the_free_atom_eV": {"r²SCAN+rVV10": 1.1, "HSE06+rVV10": 1.1, "rev-vdW-DF2": 1.23, "RPBE": 2.24}, "deepest_minimum_over_the_solid_metal_eV": {"r²SCAN+rVV10": 4.52}, "top_over_the_solid_metal_eV": {"r²SCAN+rVV10": 7.79}}, "agreement": {"barrier_from_above": "The 4 functionals span 0.48 eV (15% of r²SCAN+rVV10's value), and agree on the sign.", "binding_energy": "The 4 functionals span 0.84 eV (39% of r²SCAN+rVV10's value), and agree on the sign.", "top_over_the_free_atom": "The 4 functionals span 1.14 eV (104% of r²SCAN+rVV10's value), and agree on the sign."}, "landing_from_above": {"height_A": 3.2, "nearest_neighbours_A": {"S": [2.43, 2.46, 2.5], "W": [3.21]}, "guest_hirshfeld_moment_muB": 2.04, "guest_bader_charge_e": 1.08, "largest_move_of_a_sheet_atom_A": 0.13, "cell_moment_muB": {"r²SCAN+rVV10": 4.0, "HSE06+rVV10": 4.0, "rev-vdW-DF2": 4.0, "RPBE": 4.0}, "highest_filled_and_lowest_empty_level_from_the_upper_vacuum_eV": {"r²SCAN+rVV10": [-4.1, -3.78], "HSE06+rVV10": [-4.22, -3.63]}}, "top_of_the_path": {"height_A": -0.51, "nearest_neighbours_A": {"S": [2.33, 2.45, 2.53, 2.68, 2.74], "W": [2.54, 2.62, 2.83, 3.17]}, "guest_hirshfeld_moment_muB": 0.04, "guest_bader_charge_e": 1.7, "sheet_bonds_opened": ["S–W from 2.41 to 3.91 Å", "S–W from 2.41 to 4.33 Å", "S–W from 2.41 to 3.76 Å"], "sheet_bonds_made": ["S–W from 3.98 to 2.46 Å"], "largest_move_of_a_sheet_atom_A": 1.61, "cell_moment_muB": {"r²SCAN+rVV10": 0.0, "HSE06+rVV10": 2.0, "rev-vdW-DF2": 0.0, "RPBE": 0.0}, "highest_filled_and_lowest_empty_level_from_the_upper_vacuum_eV": {"r²SCAN+rVV10": [-5.38, -5.02], "HSE06+rVV10": [-5.62, -4.93]}, "energy_of_bending_the_sheet_alone_eV": 9.83}, "lower_minimum_with_an_atom_of_the_sheet_out_of_its_place": {"under_the_deepest_that_counts_eV": 2.09, "height_A": 2.3, "from_the_axis_A": 1.06, "nearest_neighbours_A": {"S": [2.23, 2.59, 2.59], "W": [2.85, 2.85, 3.35]}, "sheet_bonds_opened": ["S–W from 2.41 to 4.08 Å", "S–W from 2.41 to 4.61 Å", "S–W from 2.41 to 4.62 Å"]}, "path": {"about": "From above to below, in r²SCAN+rVV10, without the finer mesh. Energies count from the landing from above, and the images' include the smearing's entropy.", "steps": [{"minimum_eV": 0.0, "height_A": 3.2, "nearest_neighbours_A": {"S": [2.43, 2.46, 2.5], "W": [3.21]}}, {"hop": "not climbed, as it looked far lower than the highest"}, {"minimum_eV": 0.07, "height_A": 2.57, "nearest_neighbours_A": {"S": [2.29, 2.42, 2.42], "W": [2.74]}}, {"hop": "climbed", "top_eV": 1.33, "images_height_A": [2.57, 2.24, 1.99, 1.45, 1.29], "images_eV": [0.07, 0.02, 0.03, 1.33, 1.24], "images_cell_moment_muB": [2.0, 0.0, 0.0, 0.0, 0.0]}, {"minimum_eV": 1.24, "height_A": 1.29, "nearest_neighbours_A": {"S": [2.36, 2.38, 2.53, 2.63, 2.82], "W": [2.61, 2.87, 2.99, 3.46]}}, {"hop": "not climbed, as it looked far lower than the highest"}, {"minimum_eV": -1.54, "height_A": 0.18, "nearest_neighbours_A": {"S": [2.44, 2.46, 2.47, 2.52, 2.67], "W": [2.71, 3.12, 3.15, 3.18, 3.23, 3.27, 3.29]}}, {"hop": "climbed", "top_eV": 3.19, "images_height_A": [0.18, 0.38, -0.51, -1.29, -1.46, -1.9, -2.29, -2.51, -3.2], "images_eV": [-1.54, 0.52, 3.19, 2.22, 0.95, -1.54, -1.96, 0.18, 0.0], "images_cell_moment_muB": [0.0, 0.0, 0.0, 0.0, 0.0, 0.0, 0.0, 2.0, 4.0], "its_dips_relaxed": [{"minimum_eV": -2.09, "height_A": -2.29, "nearest_neighbours_A": {"S": [2.23, 2.59, 2.59], "W": [2.85, 2.85, 3.35]}}]}, {"minimum_eV": 0.0, "height_A": -3.2, "nearest_neighbours_A": {"S": [2.43, 2.46, 2.5], "W": [3.21]}}]}, "structures": {"about": "Cartesian positions in Å, from r²SCAN+rVV10, of the guest and of 24 of the sheet's atoms about its way.", "cell": [[14.265, 8.236, 0.0], [-14.265, 8.236, 0.0], [0.0, 0.0, 17.0]], "empty": ["W 3.17 1.83 0.00", "W 0.00 1.83 0.00", "S 1.59 0.92 1.56", "S 1.59 0.92 -1.56", "S 0.00 3.66 1.56", "S 0.00 3.66 -1.56", "W -3.17 -3.66 0.00", "S -1.58 -4.58 1.56", "S -1.59 -4.58 -1.56", "W 0.00 -3.66 0.00", "S 1.58 -4.58 1.56", "S 1.58 -4.58 -1.56", "W -1.58 -0.92 0.00", "S 0.00 -1.83 1.56", "S 0.00 -1.83 -1.56", "W 1.59 -0.92 0.00", "S 3.17 -1.83 1.56", "S 3.17 -1.83 -1.56", "W -4.76 -0.92 0.00", "S -3.17 -1.83 1.56", "S -3.17 -1.83 -1.56", "W -3.17 1.83 0.00", "S -1.58 0.92 1.56", "S -1.58 0.92 -1.56"], "landing_from_above": ["Hf -1.66 -0.91 3.22", "W 3.18 1.84 -0.01", "W 0.03 1.84 -0.01", "S 1.60 0.93 1.57", "S 1.60 0.92 -1.58", "S 0.01 3.67 1.56", "S 0.00 3.66 -1.57", "W -3.18 -3.68 0.00", "S -1.59 -4.59 1.58", "S -1.58 -4.58 -1.57", "W -0.02 -3.67 0.01", "S 1.58 -4.58 1.56", "S 1.58 -4.57 -1.56", "W -1.61 -0.91 0.01", "S 0.01 -1.83 1.60", "S -0.01 -1.82 -1.54", "W 1.60 -0.89 -0.01", "S 3.17 -1.82 1.56", "S 3.17 -1.83 -1.57", "W -4.76 -0.92 0.01", "S -3.24 -1.88 1.66", "S -3.17 -1.83 -1.54", "W -3.17 1.82 0.01", "S -1.57 0.95 1.62", "S -1.58 0.91 -1.55"], "top_of_the_path": ["Hf -0.50 -0.73 -0.85", "W 3.15 1.79 -0.06", "W -0.04 1.97 -0.14", "S 1.54 0.83 1.38", "S 1.56 0.87 -1.69", "S -0.03 3.63 1.58", "S -0.02 3.80 -1.62", "W -3.13 -3.54 -0.20", "S -1.52 -4.42 1.38", "S -1.50 -4.62 -1.68", "W 0.17 -3.76 -0.21", "S 1.63 -4.56 1.52", "S 1.81 -4.77 -1.59", "W -3.04 -0.66 -0.63", "S 0.20 -1.84 1.22", "S 0.69 -2.27 -2.13", "W 2.00 -1.07 -0.17", "S 3.34 -1.88 1.58", "S 3.55 -1.97 -1.68", "W -5.24 -0.88 0.40", "S -3.28 -1.77 1.42", "S -2.98 -2.13 -2.32", "W -3.25 2.03 0.00", "S -1.64 0.68 1.13", "S -1.76 1.23 -1.85"]}, "run_times": ["relaxation with r²SCAN+rVV10 in our DFT code (3 atoms): 5 s on 8 vCPUs (AMD EPYC).", "starting structures, relaxed by the learned potential PET-MAD-S 1.6 (81 atoms): 47 s on 4 vCPUs (AMD EPYC).", "r²SCAN+rVV10 relaxations in our DFT code, with searches for lower electronic states, 10 runs (81 to 82 atoms): 54 to 589 s each on 16 vCPUs (AMD EPYC).", "a search for resting places and paths, by the learned potential PET-MAD-S 1.6 (82 atoms): 2,094 s on 8 vCPUs (AMD EPYC).", "r²SCAN+rVV10 climbing elastic band in our DFT code, with a search for lower electronic states at its top, 2 runs (82 atoms): 680 to 1,735 s each on 16 vCPUs (AMD EPYC).", "single points in our DFT code, with searches for lower electronic states, by r²SCAN+rVV10, rev-vdW-DF2, RPBE, 5 runs (1 to 82 atoms): 61 to 1,062 s each on 16 vCPUs (AMD EPYC).", "HSE06+rVV10 single point in our DFT code, started from r²SCAN+rVV10's, with searches for lower electronic states, 4 runs (1 to 82 atoms): 17 to 46 s each on one H200.", "single points in our DFT code, with searches for lower electronic states, by r²SCAN+rVV10 (81 atoms): 147 s on 16 vCPUs (AMD EPYC).", "r²SCAN+rVV10 relaxation of the solid metal in our DFT code (2 atoms): 21 s on 8 vCPUs (AMD EPYC)."]}